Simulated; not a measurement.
{"formula": "ZrGeSb", "space_group": "P4/nmm", "property": "thermal expansion", "method": {"name": "the quasi-harmonic approximation to first order (Grüneisen's relation), by finite displacements in r²SCAN", "program": "The DFT code for the forces and stresses, with our own scripts for the phonons and their sums", "known_error": "In our test of r²SCAN on 24 metals, mostly elements, the mean coefficient near 300 K was typically 10% from the measured one, and nine in ten were within 27%, while along an axis r²SCAN and PBEsol differed by up to 7 × 10⁻⁶/K in seven metals, and by 17 in a layered one."}, "notes": ["The phonons are frozen waves at one special wavevector, in a supercell of 24 atoms, with the crystal pulled and pushed by up to 0.8%.", "The modes and the stiffness are kept as at 0 K, so above 300 K a real crystal's coefficient usually rises further than these do.", "The full quasi-harmonic approximation, which lets the crystal soften as it swells, is no surer than the first order. Here the full approximation takes each frequency as a straight line in the strain. In our test on seven cubic crystals, a fifth to a third of its rise over the first-order value came from that simplification.", "In our test, a finer set of wavevectors typically moved the Grüneisen parameter of a group of modes by under 0.1, but by up to 0.4, and its mean frequency by up to 6%.", "The listed modes are at the volume of 0 K, and their Grüneisen parameters are for pressure from all sides. A single mode's is less sure than a group's, above all at a low frequency.", "In a metal the axes are much less sure than their mean.", "Left out are defects, melting and other changes of phase, and any anharmonicity beyond the modes' shift with strain.", "A mean coefficient is over the directions, and at one temperature unless a range is named. The bulk moduli are Reuss's bound. Those at 0 and 300 K are the static lattice's at those temperatures' volumes, so they have only the softening that comes from swelling. The modes are grouped by frequency, and their Grüneisen parameters are weighted by heat capacity. Those, the thermal pressures and any compliances are at the volume of 0 K with zero-point motion, and the mean coefficient is the thermal pressure over three times the modulus there.", "Wavevectors q are in the reciprocal axes of the conventional cell.", "The values leave out spin–orbit coupling."], "structure": {"origin_choice": 2, "cell": {"a": 3.822, "c": 8.7}, "sites": [["Zr", "2c", 0.25, 0.25, 0.2494], ["Ge", "2a", 0.75, 0.25, 0], ["Sb", "2c", 0.25, 0.25, 0.6107]], "relaxed_in": "r²SCAN", "starting_structure": "a calculated one from the Materials Project"}, "values": {"mean_linear_expansion_at_300_K_1e-6_per_K": 10.8, "expansion_by_axis_at_300_K_1e-6_per_K": {"a": 12.9, "b": 12.9, "c": 6.5}, "thermal_pressure_by_axis_at_300_K_MPa_per_K": {"a": 3.5, "b": 3.5, "c": 2.8}, "compliances_at_0_K_per_TPa": {"S11 + S12": 4.59, "S13": -1.2, "S33": 5.35}, "mean_linear_expansion_by_temperature_1e-6_per_K": {"100 K": 7.6, "200 K": 10.2, "300 K": 10.8, "400 K": 11.1, "500 K": 11.2, "700 K": 11.3, "1000 K": 11.5, "1300 K": 11.6}, "mean_linear_expansion_from_300_to_1000_K_1e-6_per_K": 11.3, "fully_quasi_harmonic_expansion_at_300_K_1e-6_per_K": 11.4, "electrons_part_of_expansion_1e-6_per_K": 0.1, "mean_gruneisen_parameter_at_300_K": 1.77, "mean_frequency_by_third_of_the_modes_cm-1": {"lowest": 97, "middle": 152, "highest": 196}, "gruneisen_parameter_by_third_of_the_modes": {"lowest": 1.6, "middle": 1.8, "highest": 2.0}, "part_of_mean_expansion_by_third_of_the_modes_1e-6_per_K": {"lowest": 3.2, "middle": 3.6, "highest": 3.9}, "thermal_pressure_at_300_K_MPa_per_K": 3.3, "zero_point_swelling_percent_of_volume": 0.37, "volume_at_300_K_Å3_per_atom": 21.41, "density_at_300_K_g_per_cm3": 7.38, "static_bulk_modulus_GPa": 104, "bulk_modulus_at_0_K_GPa": 103, "bulk_modulus_at_300_K_GPa": 100, "heat_capacity_at_constant_pressure_at_300_K_J_per_K_mol_atoms": 24.5, "specific_heat_at_300_K_J_per_g_K": 0.257, "electrons_part_of_heat_capacity_J_per_K_mol_atoms": 0.2, "calculated_wavevectors": [{"at": "q = (1/4, 1/4, 0)", "modes_as_cm-1_and_gruneisen_parameter": [[74, 0.8], [83, 1.8], [103, 1.6], [106, 1.7], [107, 2.0], [111, 1.6], [129, 1.8], [149, 1.7], [149, 1.9], [158, 1.4], [162, 1.7], [162, 2.2], [181, 1.89], [188, 2.2], [193, 2.06], [200, 1.8], [200, 2.08], [215, 1.98]]}]}, "ground_state": {"method": "r²SCAN", "program": "dft", "energy_above_hull_meV_per_atom": 2, "magnetic_order": "none"}, "notes_on_the_results": {"notes": ["The wavevectors were chosen by the learned potentials PET-OMAD and PET-MAD, which give 11.0 and 13.0 × 10⁻⁶/K for the mean coefficient at 300 K, on structures that the potentials relaxed and DFT didn't. In our tests such a set typically missed a denser one's mean coefficient by 1%, and one time in ten by 4%, and an axis by three times as much.", "No mode at these wavevectors has a negative Grüneisen parameter.", "In DFT the crystal has no imaginary mode at the wavevectors that were calculated for these numbers, near the volume that zero-point motion gives it. The electrons are smeared by 0.25 eV, which can hide an instability that comes from states near the Fermi level. The crystal is stable throughout the zone in the learned potentials PET-OMAD, PET-MAD and PET-OMat, on structures that the potentials relaxed and DFT didn't.", "A separate calculation of its harmonic spectrum, by frozen waves, found no imaginary mode at its own wavevectors."]}, "run_times": {"this_property": ["The learned potential PET-OMAD, relaxation, and quasi-harmonic phonons in supercells (6-atom unit cell): 74 s on 4 vCPUs (AMD EPYC).", "The learned potential PET-MAD, relaxation, and quasi-harmonic phonons in supercells (6-atom unit cell): 2.1 min on 4 vCPUs (AMD EPYC).", "The learned potential PET-OMat, relaxation, and quasi-harmonic phonons in supercells (6-atom unit cell): 74 s on 4 vCPUs (AMD EPYC).", "r²SCAN single point, 14 runs (6 atoms, 648 k-points): 9 to 17 s each on 4 vCPUs (AMD EPYC), summing to 3.4 min.", "r²SCAN single point, 12 runs (24 atoms, 48 k-points, 536 eV cutoff): 21 to 32 s each on 16 vCPUs (AMD EPYC), summing to 5.0 min.", "Together these used 1.9 vCPU-hours."]}}